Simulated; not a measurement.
{"formula": "Mn2(PO4)Cl", "space_group": "Pna2_1", "property": "magnetic ordering temperature, exchange couplings and magnons", "method": {"name": "r²SCAN+U (U = 1.7 eV on Mn) fit to collinear orders' energies, with a classical Monte Carlo", "program": "The DFT code and UppASD 6.0.2", "known_error": "On oxides and fluorides with a U it was mostly too low, and came within a quarter of the measured ordering temperature for 7 of 9 in our first test but only 1 of 11 in a second, where it gave 0.1 to 2 times the measured one, and it was far too high for a ferromagnetic iodide."}, "notes": ["These values belong to the calculated collinear order, which may well not be the real one, and another order would have others.", "The couplings are from the energies of collinear orders, with the relaxed crystal held. 24 runs were made, in cells of up to 64 atoms. The k-meshes have 12 to 24 points.", "The model leaves out anisotropy, which can hold a collinear order against a small gain.", "The Curie–Weiss temperature is much rougher than an ordering temperature, and can have the wrong sign where couplings compete.", "A coupling's neighbours are the number of such pairs that an atom of its first site has, on average.", "With the same couplings, quantum spins S would have mean-field and Curie–Weiss temperatures (S + 1)/S times as large as these classical ones.", "With a U the couplings and magnons may still be too strong. Classical spins order too low, which can hide that in the temperature.", "An element's sites are numbered as they come in the structure.", "The remaining notes are on the crystal's structure and ground state.", "In our tests on oxides of divalent Mn or Ni, the gap in r²SCAN with a U was mostly too narrow, by up to 1.8 eV.", "r²SCAN+U can choose the wrong magnetic order, or give one to a crystal that really has none."], "caution": "Some of these results are doubtful; see the notes after them.", "structure": {"cell": {"a": 11.416, "b": 8.097, "c": 4.916}, "sites": [["Mn", "4a", 0.1201, 0.1043, 0], ["Mn", "4a", 0.1241, 0.6539, 0.0039], ["P", "4a", 0.1637, 0.878, 0.4544], ["O", "4a", 0.0444, 0.8756, 0.3015], ["O", "4a", 0.1494, 0.8782, 0.7645], ["O", "4a", 0.2258, 0.0358, 0.355], ["O", "4a", 0.2287, 0.7227, 0.3544], ["Cl", "4a", 0.066, 0.3788, 0.2637]], "relaxed_in": "r²SCAN+U (U = 1.7 eV on Mn)", "starting_structure": "a measured one from the Crystallography Open Database"}, "values": {"neel_temperature_K": null, "mean_field_temperature_K": null, "curie_weiss_temperature_K": -77, "model_keeps_the_order": false, "magnon_bandwidth_meV": null, "mean_spins_with_what_they_induce_μB": {"Mn1": 5.0, "Mn2": 5.0}, "chief_couplings": [{"pair": "Mn1–Mn2", "distance_Å": 3.65, "neighbours": 1, "spins": "opposed", "J_meV": -1.45}, {"pair": "Mn1–Mn2", "distance_Å": 3.83, "neighbours": 1, "spins": "opposed", "J_meV": -4.05}, {"pair": "Mn1–Mn2", "distance_Å": 3.85, "neighbours": 1, "spins": "opposed", "J_meV": -3.87}, {"pair": "Mn1–Mn2", "distance_Å": 4.19, "neighbours": 1, "spins": "parallel", "J_meV": -1.33}, {"pair": "Mn1–Mn2", "distance_Å": 4.21, "neighbours": 1, "spins": "parallel", "J_meV": -2.18}, {"pair": "Mn1–Mn2", "distance_Å": 4.45, "neighbours": 1, "spins": "opposed", "J_meV": -2.18}, {"pair": "Mn1–Mn2", "distance_Å": 6.04, "neighbours": 1, "spins": "parallel", "J_meV": -0.43}, {"pair": "Mn1–Mn1", "distance_Å": 4.05, "neighbours": 2, "spins": "opposed", "J_meV": -1.15}, {"pair": "Mn2–Mn2", "distance_Å": 4.5, "neighbours": 2, "spins": "opposed", "J_meV": -3.05}, {"pair": "Mn2–Mn2", "distance_Å": 5.92, "neighbours": 2, "spins": "opposed", "J_meV": -0.34}]}, "ground_state": {"method": "r²SCAN+U", "program": "dft", "energy_above_hull_meV_per_atom": 0, "magnetic_order": "antiferromagnetic"}, "notes_on_the_results": {"notes": ["They are fitted to E = −Σ J e·e over pairs of unit vectors, so a positive J favours parallel spins. There are 16 couplings, out to 6.0 Å, which take in those of longer bonds. Of the couplings, 6 are too small to tell from none, and taken as none. The fit misses the energies by 0.22 meV per spin, where those energies span 16 meV per spin. So large a misfit could hide weak couplings that matter, so the results are rough.", "All of one atom's couplings add up to: Mn1 +9.92, Mn2 +14.4 meV. In such a sum each counts as positive where it favours this order. In the model, parallel spins lie 16 meV per spin above this order, with the structure held.", "Cooled in UppASD, the model ends in a spiral or canted state, 0.58 meV per spin below this order. That gain is 8.6% of the cooled state's energy. In that state the Mn1–Mn2 pairs at 4.19 Å that are parallel in this order have a mean cosine of −0.33, and the Mn1–Mn2 pairs at 4.21 Å that are parallel in this order have a mean cosine of −0.33.", "In a classical Monte Carlo (UppASD) the cooled state orders at 26 K, against 52 K in mean field. Since that state isn't the collinear order that was calculated, neither of its temperatures is given as a value."]}, "run_times": {"this_property": ["r²SCAN+U single point, 22 runs (spin-polarised): from 19 s (32 atoms, 24 k-points) to 62 s (64 atoms, 16 k-points) on 16 vCPUs, summing to 12 min.", "r²SCAN+U single point, 2 runs (32 atoms, 24 k-points, spin-polarised): 62 to 65 s each on 4 vCPUs (AMD EPYC).", "UppASD, classical Heisenberg Monte Carlo temperature scan with the model's ground state (8 spins and 40 couplings per cell, supercells of some thousands of spins): 45 s on 16 vCPUs (AMD EPYC).", "Together these used 3.7 vCPU-hours."]}}